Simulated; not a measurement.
{"series": "Knocking Cu, kicked with one shared ligand, off bare Cu(111), along the normal, after a modification (6 in the cell, or 9.1 per nm²)", "what_changes": "the modifier, and with it the site", "about": "These values are gathered from the members' own records, and the series may have further members that aren't given here. A pair of members is compared in the methods that have both. The methods disagree on it if two put it in opposite orders, each by more than any stated margin, and it's otherwise too close to tell if one is within that margin. Signs are counted likewise. A percentage is null where the mean size is within the margin. Agreement between methods doesn't show that they're right.", "quantities": [{"quantity": "the least kick that takes it off, in eV", "methods_and_checks": ["Molecular dynamics in r²SCAN in VASP, on few k-points, with each threshold found to within 3%. Where surfaces are compared, each has one site, chosen for its few bonds to the host, and beside a foreign atom if any is. It needn't be the easiest site. A group's atoms all get the same velocity, and the threshold for a recoil of just one of them could be quite different. A sample was searched again in other functionals. Three thresholds in r²SCAN were checked against electron-beam damage. A threshold's largest part is the energy to free an atom, which was checked by 24 elements' cohesive energies, without zero-point or spin–orbit terms. In r²SCAN those are a mean of 0.36 eV (6%) off, and the differences between elements 0.51 eV (25%), of which 94% have the right sign. The three thresholds meet the marks that were set beforehand, but those differences miss theirs, of 20%, so a comparison between elemental solids is rough."], "members": [{"member": "added Br: CuBr from atom 54, with 12 bonds to Br and Cu", "r²SCAN": 6.82}, {"member": "added Cl: CuCl from atom 54, with 13 bonds to Cl and Cu", "note": "It probably has to squeeze past another atom.", "r²SCAN": 5.16}, {"member": "added F: CuF from atom 38, with 12 bonds to Cu and F", "note": "It probably has to squeeze past another atom. Its own record lists doubts.", "r²SCAN": 5.96}, {"member": "added H: CuH from atom 48, with 12 bonds to Cu and H", "note": "Cu leaves.", "r²SCAN": 5.3}, {"member": "added O: CuO from atom 49, with 9 bonds to Cu and O", "note": "Its own record lists doubts.", "r²SCAN": 10.6}]}, {"quantity": "the frozen removal energy, in eV", "methods_and_checks": ["In VASP, on few k-points. The energy to take the kicked atoms far away with every atom frozen, theirs and the slab's, as single points on the r²SCAN structure. The slab and the free atoms are each neutral, and each the lowest that a few starting spins led to. The other methods start from r²SCAN's electronic states, and only rVV10 has long-range dispersion. Nothing relaxes, so it's more than a desorption energy. It can't be measured."], "members": [{"member": "added Br: CuBr from atom 54, with 12 bonds to Br and Cu", "r²SCAN": 4.28, "r²SCAN+rVV10": 4.82, "PBEsol": 4.64, "RPBE": 2.44}, {"member": "added Cl: CuCl from atom 54, with 13 bonds to Cl and Cu", "r²SCAN": 4.2, "r²SCAN+rVV10": 4.7, "PBEsol": 4.54, "RPBE": 2.36}, {"member": "added F: CuF from atom 38, with 12 bonds to Cu and F", "note": "Its own record lists doubts.", "r²SCAN": 4.9, "r²SCAN+rVV10": 5.26, "PBEsol": 4.97, "RPBE": 3.07}, {"member": "added H: CuH from atom 48, with 12 bonds to Cu and H", "r²SCAN": 5.01, "r²SCAN+rVV10": 5.31, "PBEsol": 5.22, "RPBE": 3.57}, {"member": "added O: CuO from atom 49, with 9 bonds to Cu and O", "note": "Its own record lists doubts.", "r²SCAN": 7.71, "r²SCAN+rVV10": 8.0, "PBEsol": 7.81, "RPBE": 5.89}], "agreement": {"margin": 0.1, "all methods": {"on_each_member's_sign": {"agree": 5, "disagree": 0}, "on_each_pair's_order": {"agree": 8, "disagree": 0, "too_close_to_tell": 2}}, "r²SCAN+rVV10 against r²SCAN": {"on_each_member's_sign": {"agree": 5, "disagree": 0}, "on_each_pair's_order": {"agree": 8, "disagree": 0, "too_close_to_tell": 2}, "mean_difference": 0.398, "mean_absolute_difference_as_percent_of_the_mean_size": 7.6, "mean_absolute_difference_in_changes_between_members_as_percent_of_their_mean_size": 9.0}, "PBEsol against r²SCAN": {"on_each_member's_sign": {"agree": 5, "disagree": 0}, "on_each_pair's_order": {"agree": 9, "disagree": 0, "too_close_to_tell": 1}, "mean_difference": 0.216, "mean_absolute_difference_as_percent_of_the_mean_size": 4.1, "mean_absolute_difference_in_changes_between_members_as_percent_of_their_mean_size": 10.6}, "RPBE against r²SCAN": {"on_each_member's_sign": {"agree": 5, "disagree": 0}, "on_each_pair's_order": {"agree": 9, "disagree": 0, "too_close_to_tell": 1}, "mean_difference": -1.75, "mean_absolute_difference_as_percent_of_the_mean_size": 33.6, "mean_absolute_difference_in_changes_between_members_as_percent_of_their_mean_size": 10.6}}}]}